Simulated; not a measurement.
{"formula": "NaLa4Se5", "space_group": "I4/m", "property": "relaxed structure and formation energy", "method": {"name": "r²SCAN+rVV10", "program": "dft"}, "notes": ["A learned potential took the relaxation's first steps, and DFT finished it. No distortion of lower symmetry was looked for, except any that an order of spins or orbitals brings, so the crystal may be unstable against one.", "The hull is built from a list of measured and predicted phases of these elements, in the same method. Most of those were relaxed by a learned potential and then loosely by DFT, which in a few left the potential's cell as it was.", "The states at the Fermi level are averaged over about 0.1 eV.", "A label such as Se1 counts that element's sites, in the structure's order.", "The formation energy is relative to bcc Na, double hcp La and trigonal Se.", "Our list of phases has no other structure of this formula, so none was compared."], "structure": {"cell": {"a": 9.588, "c": 6.053}, "sites": [["Na", "2a", 0, 0, 0], ["La", "8h", 0.2001, 0.3988, 0], ["Se", "2b", 0, 0, 0.5], ["Se", "8h", 0.0977, 0.7038, 0]], "relaxed_in": "r²SCAN+rVV10", "before_relaxation": {"source": "a calculated one from the Alexandria database", "space_group": "I4/m", "cell": {"a": 9.646, "c": 6.08}, "sites": [["Na", "2a", 0, 0, 0], ["La", "8h", 0.2008, 0.3985, 0], ["Se", "2b", 0, 0, 0.5], ["Se", "8h", 0.098, 0.7021, 0]]}}, "values": {"formation_energy_eV_per_atom": -2.168, "energy_above_hull_meV_per_atom": 12, "cohesive_energy_eV_per_atom": 5.32, "band_gap_eV": 0.0, "states_at_fermi_level_per_eV_per_atom": 0.4, "unenhanced_sommerfeld_coefficient_mJ_per_K2_per_mol_of_atoms": 0.95, "density_g_per_cm3": 5.81, "volume_Å3_per_atom": 27.83, "magnetic_order": "none", "dimensions_of_bonding": 3, "is_polar": false, "nearest_neighbours_Å": {"Na–Se": 2.99, "La–Se": 3.02}, "neighbours": {"Na": "6 Se (4 at 2.99 and 2 at 3.03 Å) [NaSe₆ octahedron]", "La": "6 Se at 3.02 to 3.08 Å [LaSe₆ octahedron]", "Se1": "2 Na at 3.03 Å and 4 La at 3.04 Å", "Se2": "1 Na at 2.99 Å and 5 La (1 at 3.02, 3 at 3.03 and 1 at 3.08 Å)"}, "lowest_mixture_of_other_formulas": [{"formula": "NaLa3Se4", "space_group": "Pm-3m", "share_of_atoms": 0.8, "formation_energy_eV_per_atom": -2.156, "structure_is_from": "Alexandria"}, {"formula": "LaSe", "space_group": "Fm-3m", "share_of_atoms": 0.2, "formation_energy_eV_per_atom": -2.274, "structure_is_from": "the Materials Project"}], "energy_above_that_mixture_meV_per_atom": 12}, "notes_on_the_results": {"notes": ["Through its 6 Se, Na shares edges with 12 La, and corners with 2 Na (Na–Se–Na 180°) and 4 La. Through its 6 Se, La shares edges with 3 Na and 9 La, and corners with 1 Na and 5 La (La–Se–La 178 to 180°).", "The relaxed crystal is itself among the listed phases, one from Alexandria.", "No lower state came from starting with parallel or opposed spins."], "on_the_method": {"known_error": "On compounds with a large volume per atom in our tests, it missed measured formation enthalpies by 0.06 eV per atom and volumes by 1.7% on average. Its competing phases and elements may have used any of our builds. Put on one zero, their energies agreed within 0.13 meV per atom in nine of ten, but about one magnetic run in fifty ended in another state."}}, "run_times": {"relaxation_and_ground_state": ["The learned potential PET-MAD, first guess at the structure, which DFT may not use (10 atoms): 9 s on 4 vCPUs (Intel Xeon).", "r²SCAN+rVV10 single point, 5 runs (10 atoms): from 14 s (108 k-points, light settings) to 28 s (108 k-points, spin-polarised, light settings) on 4 vCPUs (Intel Xeon), summing to 1.9 min.", "r²SCAN+rVV10 single point, 6 runs: from 8 s to 24 s (both of those: 20 atoms, 54 k-points, spin-polarised, light settings) on 16 vCPUs (Intel Xeon), summing to 82 s.", "r²SCAN+rVV10 relaxation (10 atoms, 160 k-points, 5 steps): 19 s on 16 vCPUs (Intel Xeon).", "r²SCAN+rVV10 single point with band energies (10 atoms, 160 k-points, bands at 112 k-points): 13 s on 16 vCPUs (Intel Xeon).", "Together these used 39 vCPU-minutes."]}}